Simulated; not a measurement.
{"formula": "AuRhSnSe3", "space_group": "Cmcm", "property": "plasma frequency and Fermi velocity", "method": {"name": "r²SCAN", "program": "The DFT code and BoltzTraP2 26.3.1", "known_error": "In our tests on 28 metals, its plasma frequencies missed the measured ones by 13% in the median and were mostly too high, most of all in the magnets Fe and FeSn, at 1.7 and 2.6 times the measured."}, "notes": ["BoltzTraP2 interpolated the bands from 168 irreducible k-points. The sums over the Fermi surface are at 300 K, without spin–orbit coupling. The plasma frequency is Drude's, unscreened. All electrons are taken to have one mean free path λ, which isn't calculated. Correlations that make electrons heavier are left out."], "values": {"plasma_frequency_eV": 1.9, "rms_fermi_velocity_1e5_m_per_s": 2.87, "resistivity_times_mean_free_path_1e-16_ohm_m2": 44.4, "lowest_plasma_frequency_eV": 1.39, "highest_plasma_frequency_eV": 2.37, "resistivity_times_mean_free_path_along_best_axis_1e-16_ohm_m2": 34.2, "resistivity_times_mean_free_path_along_worst_axis_1e-16_ohm_m2": 62.3}, "structure": {"cell": {"a": 3.803, "b": 14.764, "c": 9.831}, "sites": [["Au", "4c", 0, 0.3168, 0.25], ["Rh", "4a", 0, 0, 0], ["Sn", "4c", 0, 0.6784, 0.25], ["Se", "4c", 0, 0.0442, 0.25], ["Se", "8f", 0, 0.3899, 0.0207]], "relaxed_in": "r²SCAN", "starting_structure": "a calculated one from the Open Quantum Materials Database"}, "ground_state": {"method": "r²SCAN", "program": "dft", "energy_above_hull_meV_per_atom": 90, "magnetic_order": "none"}, "notes_on_the_results": {"notes": ["The plasma frequency is 2.37 eV along c, 1.81 along a and 1.39 along b, with a root mean square of 1.90. On their own k-mesh, these sums have 0.39 states per eV and atom at the Fermi level.", "The resistivity times λ is 34.2 × 10⁻¹⁶ Ω m² along c, 44.7 along a and 62.3 along b, with a harmonic mean of 44.4."]}, "run_times": {"this_property": ["r²SCAN single point with band energies, 3 runs (12 atoms, 160 k-points): from 14 s (bands at 66 k-points) to 31 s (bands at 320 k-points) on 16 vCPUs (AMD EPYC), summing to 66 s.", "BoltzTraP2, band interpolation and Boltzmann transport, 2 runs (12 atoms, 4 bands): 2 s (66 irreducible k-points) and 2 s (168 irreducible k-points) on 4 vCPUs (AMD EPYC).", "Together these used 18 vCPU-minutes."]}}